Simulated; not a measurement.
{"formula": "Y4PdCu3", "space_group": "Pmm2", "property": "optical response and colour of a metal", "method": {"name": "r²SCAN", "program": "dft", "known_error": "In our tests on 21 metals, its reflectance near 633 nm missed the measured one by 4 percentage points in the median, but by 19 to 28 in copper, TiN and AuAl₂, and in an earlier test by 38 in VN."}, "notes": ["The spectrum is that of independent particles, without local fields or spin–orbit coupling. The free electrons' damping isn't calculated, but taken as 0.1 eV. The transitions between bands are smeared by 0.1 eV, and their lifetimes, which would smooth peaks and dips, are left out.", "A reflectance is a flat surface's at normal incidence, and the colour is that of its mirror reflection in daylight. They and ε are means over polarisations. The film is free-standing and has that mean ε, and the sunlight is AM1.5G. The sphere is far smaller than the wavelength, and a value for a range is a mean over photon energy.", "r²SCAN puts the filled d bands of Cu too high, so any transitions from them begin too low, in a true metal by some tenths of an eV.", "The lowest plasmon is taken as the first energy at which ε₁ rises through zero with an ε₂ under 2, or under 5 if that zero is sharp. The strongest peak of energy loss can lie far higher. Over 8 eV ε₁ often grazes zero, so the plasmon can be many eV wide, and another zero could have counted. Its energy hasn't been tested against measurement."], "values": {"unscreened_plasma_energy_of_free_electrons_eV": 3.6, "least_unscreened_plasma_energy_over_polarisations_eV": 2.83, "polarisation_of_plasmon_and_onset": "along b", "lowest_plasmon_eV": 12.21, "interband_onset_eV": null, "reflectance_percent": {"450 nm": 44, "550 nm": 55, "633 nm": 60, "650 nm": 62}, "permittivity_at_633_nm": {"ε1": -8.1, "ε2": 12}, "interband_ε2": {"0.5 eV": 65, "0.75 eV": 56, "1 eV": 39, "1.25 eV": 29, "1.5 eV": 22, "2 eV": 11, "3 eV": 7.0, "5 eV": 5.6}, "plasmonic_quality_−ε1/ε2_at_633_nm": 0.68, "colour_CIELAB": {"L*": 79, "a*": 1, "b*": 11, "C*": 12}, "sunlight_absorbed_by_an_opaque_piece_percent": 38, "daylight_through_a_10_nm_film_percent": 39, "width_of_hyperbolic_range_eV": 0.0, "absorption_of_a_small_sphere_in_water_um2_per_um3": {"400 to 700 nm": 27, "700 to 1350 nm": 5.7}, "mean_interband_ε2_from_800_to_2500_nm": 41}, "structure": {"cell": {"a": 3.744, "b": 4.494, "c": 10.357}, "sites": [["Y", "1a", 0, 0, 0], ["Y", "1b", 0, 0.5, 0.2766], ["Y", "1c", 0.5, 0, 0.4986], ["Y", "1d", 0.5, 0.5, 0.7765], ["Pd", "1a", 0, 0, 0.7152], ["Cu", "1b", 0, 0.5, 0.561], ["Cu", "1c", 0.5, 0, 0.2085], ["Cu", "1d", 0.5, 0.5, 0.0673]], "relaxed_in": "r²SCAN", "starting_structure": "a calculated one from the Alexandria database"}, "ground_state": {"method": "r²SCAN", "program": "dft", "energy_above_hull_meV_per_atom": 6, "magnetic_order": "none"}, "notes_on_the_results": {"notes": ["The free electrons' plasma energy is 3.60 eV (3.9 along a, 4.0 along b and 2.8 along c). The plasmon is given for light polarised along b, where the crystal conducts best. That polarisation's ε₁ first rises through zero at 2.42 eV, but with an ε₂ of 5.7 that is too damped to count as a plasmon. The lowest zero that is sharp, or has little loss, is the plasmon at 12.21 eV.", "Up to 8 eV, the mean ε₂ of the transitions between bands has a local peak of 8.5 at 3.7 eV. For light polarised along b, the ε₂ of the transitions between bands is already over 1 at 0.3 eV, the lowest energy that is looked at, so no onset is given. A clear window, in which it stays under 1 just above the plasmon, is looked for only where the plasmon lies under 5 eV.", "At 633 nm, by axis, ε is −8.6 + 12i along a, −2.7 + 8.8i along b and −13 + 15i along c. Depending on the polarisation, it reflects 64% along a, 48% along b and 70% along c, a contrast of 22 points.", "The absorption of a small sphere of it in water has no strong, clear peak between 0.5 and 5 eV, but rises to 91 μm² per μm³ by 5 eV. The sphere's plasmon needs ε₁ near −3.5 and a small ε₂.", "From 2.42 eV to 4.08 eV, ε₁ is negative for one polarisation and positive for another, and that is the widest of several such stretches. But to count as hyperbolic it has to be larger in size than ε₂ in both, and no such range is 0.05 eV wide. Within that stretch it comes nearest at 2.78 eV, where ε is −3.4 + 6.3i along a, 3.5 + 6.4i along b and −3.9 + 7.3i along c."]}, "run_times": {"this_property": ["r²SCAN single point with independent-particle optics (8 atoms, 336 k-points, 168-point k-mesh for the optics, 137 bands, k·p interpolation between the k-points): 2.5 min on 4 vCPUs (Intel Xeon)."]}}